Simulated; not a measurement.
{"formula": "GeTe2", "space_group": "Fdd2", "property": "electric field gradients and quadrupole couplings", "method": {"name": "r²SCAN+rVV10", "program": "dft", "known_error": "In our tests on 74 crystals, 83 quadrupole couplings of various elements lay typically 10% from the measured ones, and within 25% four times in five, though small ones can be far off."}, "notes": ["The gradients are for atoms at rest. Vzz is the tensor's principal value of largest size. A coupling is the size of eQVzz/h, for the isotope's tabulated quadrupole moment Q (Stone, IAEA, INDC(NDS)-0833, 2021). A site's number counts its element's sites in the structure's order.", "Spin–orbit coupling is left out, which can move the gradients at and beside Te. In our tests it moved some heavy elements' by next to nothing, and Bi's in Bi₂Se₃ by over half.", "The remaining notes are on the crystal's structure and ground state.", "Without spin–orbit coupling, a narrow gap in r²SCAN+rVV10 of a compound of Sb, Te, Hg or Tl can be too wide as well as too narrow.", "With spin–orbit coupling a gap in r²SCAN+rVV10 is usually too narrow, so it needn't be nearer the real one than the gap without."], "caution": "Some of these results are doubtful; see the notes after them.", "values": {"sites": {"Ge1": {"Vzz_1e21_V_per_m2": -2.39, "asymmetry": 0.17, "Vzz_axis": "at 28° to its shortest bond (to Te)", "isotope": "73Ge", "quadrupole_coupling_size_MHz": 11.3, "highest_NQR_line_MHz": 1.88}, "Ge2": {"Vzz_1e21_V_per_m2": -1.77, "asymmetry": 0.98, "isotope": "73Ge", "quadrupole_coupling_size_MHz": 8.41, "highest_NQR_line_MHz": 1.29}, "Te1": {"Vzz_1e21_V_per_m2": -63.6, "asymmetry": 0.28}, "Te2": {"Vzz_1e21_V_per_m2": -67.0, "asymmetry": 0.22}, "Te3": {"Vzz_1e21_V_per_m2": -73.4, "asymmetry": 0.26}}}, "structure": {"cell": {"a": 13.406, "b": 25.673, "c": 7.635}, "sites": [["Ge", "8a", 0, 0, 0], ["Ge", "16b", 0.129, 0.1108, 0.2641], ["Te", "16b", 0.0499, 0.426, 0.2836], ["Te", "16b", 0.0563, 0.3713, 0.8322], ["Te", "16b", 0.0809, 0.2678, 0.4065]], "relaxed_in": "r²SCAN+rVV10", "starting_structure": "a guess, made by putting other elements into another crystal's structure, and relaxing or resizing it with learned potentials"}, "ground_state": {"method": "r²SCAN+rVV10", "program": "dft", "energy_above_hull_meV_per_atom": 40, "magnetic_order": "none"}, "notes_on_the_results": {"notes": ["By Löwdin's projections, Ge1's p orbital along the axis of Vzz holds 0.84 electrons, and the two across it 0.81 each on average; Ge2's p orbital along the axis of Vzz holds 0.84 electrons, and the two across it 0.83 each on average. These counts move charge from anions to cations, so they compare only between sites with like neighbours, and to about 0.03 electron. In our tests an imbalance of under 0.2 electron followed the gradient poorly.", "Where the asymmetry is near 1, Vzz's sign and axis say little.", "The remaining notes are on the crystal's structure and ground state.", "Another structure of this formula, one built by analogy with a form of GeSe₂, in space group I-42d, lies 15 meV per atom below the crystal.", "The ground state's band edges weren't searched for again with spin–orbit coupling, so its gap with that may be too wide."]}, "run_times": {"this_property": ["r²SCAN+rVV10 single point with electric field gradients (18 atoms, 75 k-points): 26 s on 16 vCPUs (AMD EPYC).", "r²SCAN+rVV10 single point (18 atoms, 75 k-points): 35 s on 16 vCPUs (AMD EPYC).", "Together these used 16 vCPU-minutes."]}}